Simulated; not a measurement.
{"formula": "KCaReH9", "space_group": "Pnma", "property": "band gap", "method": {"name": "HSE06, without phonons or spin–orbit coupling, but for the values that name the coupling", "program": "dft", "known_error": "In our tests HSE06 closed several narrow gaps, of up to 0.3 eV, and an optical one of 0.75 eV. A zero can also be false where the real crystal has a lower symmetry."}, "values": {"band_gap_eV": 0.0, "band_gap_with_spin_orbit_eV": 0.0}, "structure": {"cell": {"a": 9.3, "b": 5.081, "c": 9.989}, "sites": [["K", "4c", 0.0285, 0.25, 0.1542], ["Ca", "4c", 0.1231, 0.25, 0.5705], ["Re", "4c", 0.2731, 0.25, 0.8653], ["H", "4c", 0.0949, 0.25, 0.8489], ["H", "4c", 0.3774, 0.25, 0.0245], ["H", "4c", 0.3659, 0.25, 0.7198], ["H", "8d", 0.0914, 0.5052, 0.3703], ["H", "8d", 0.1994, 0.0243, 0.9729], ["H", "8d", 0.2177, -0.0007, 0.7656]], "relaxed_in": "r²SCAN", "starting_structure": "a guess, made by putting other elements into another crystal's structure, and relaxing or resizing it with learned potentials"}, "ground_state": {"method": "r²SCAN", "program": "dft", "energy_above_hull_meV_per_atom": 52, "band_gap_eV": 0.0, "band_gap_with_spin_orbit_eV": 0.0, "magnetic_order": "none"}, "notes_on_the_results": {"notes": ["When HSE06 is made self-consistent with spin–orbit coupling, there is still no gap.", "The remaining notes are on the crystal's structure and ground state.", "The ground state's Fermi level lies about 0.6 eV above a gap of about 4.3 eV, with 4 electrons between them for every 48 atoms."]}, "run_times": {"this_property": ["HSE06 single point with band energies (48 atoms, 32 k-points, bands at 4 k-points): 39 s on 32 vCPUs (Intel Xeon).", "HSE06 single point (48 atoms, 32 k-points): 35 s on 32 vCPUs (Intel Xeon).", "r²SCAN+SOC single point with band energies (48 atoms, 60 k-points, with a search for the band edges over many further k-points): 1.7 min on 16 vCPUs (Intel Xeon).", "HSE06+SOC single point with band energies (48 atoms, 32 k-points, bands at 2 k-points): 8.2 min on 16 vCPUs (Intel Xeon).", "Together these used 3.3 vCPU-hours."]}}